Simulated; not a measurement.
{"formula": "NiMn(OH)2Cl2", "space_group": "P3m1", "property": "relaxed structure and formation energy", "method": {"name": "r²SCAN+U+rVV10 (U = 2.4 eV on Ni and 1.7 eV on Mn)", "program": "dft", "known_error": "On oxides and halides with a U in our tests, it missed measured formation enthalpies by 0.03 eV per atom and volumes by 2% on average. Its competing phases and elements may have used any of our builds. Put on one zero, their energies agreed within 0.13 meV per atom in nine of ten, but about one magnetic run in fifty ended in another state."}, "notes": ["A learned potential took the relaxation's first steps, and DFT finished it. No distortion of lower symmetry was looked for, except any that an order of spins or orbitals brings, so the crystal may be unstable against one.", "The hull is built from a list of measured and predicted phases of these elements, in the same method. Most of those were relaxed by a learned potential and then loosely by DFT, which in a few left the potential's cell as it was.", "The energies of the metals with a U, and of O₂, F₂ and Cl₂, each have a shift that is fitted to measured formation enthalpies.", "The formation energy leaves out zero-point energy, which matters with so much hydrogen.", "A label such as O1 counts that element's sites, in the structure's order.", "Our list of phases has no other structure of this formula, so none was compared.", "In our tests on oxides, the gap in r²SCAN with a U missed measured ones by 0.5 eV on average, and was about as often too wide as too narrow.", "r²SCAN+U+rVV10 can choose the wrong magnetic order, or give one to a crystal that really has none."], "caution": "Some of these results are doubtful; see the notes after them.", "structure": {"cell": {"a": 3.373, "c": 10.367}, "sites": [["Ni", "1a", 0, 0, 0], ["Mn", "1b", "1/3", "2/3", 0.4945], ["O", "1c", "2/3", "1/3", 0.4094], ["O", "1c", "2/3", "1/3", 0.9212], ["H", "1c", "2/3", "1/3", 0.316], ["H", "1c", "2/3", "1/3", 0.8277], ["Cl", "1a", 0, 0, 0.6558], ["Cl", "1b", "1/3", "2/3", 0.1425]], "relaxed_in": "r²SCAN+U+rVV10 (U = 2.4 eV on Ni and 1.7 eV on Mn)", "before_relaxation": {"source": "a calculated one from the Open Quantum Materials Database", "space_group": "P3m1", "cell": {"a": 3.389, "c": 10.404}, "sites": [["Ni", "1a", 0, 0, 0], ["Mn", "1b", "1/3", "2/3", 0.4989], ["O", "1c", "2/3", "1/3", 0.4132], ["O", "1c", "2/3", "1/3", 0.9223], ["H", "1c", "2/3", "1/3", 0.3192], ["H", "1c", "2/3", "1/3", 0.828], ["Cl", "1a", 0, 0, 0.6587], ["Cl", "1b", "1/3", "2/3", 0.1427]]}}, "values": {"formation_energy_eV_per_atom": -1.332, "energy_above_hull_meV_per_atom": 37, "band_gap_eV": 2.52, "gap_is_direct": false, "least_direct_gap_eV": 2.56, "density_g_per_cm3": 3.55, "volume_Å3_per_atom": 12.77, "magnetic_order": "ferrimagnetic", "kind_of_order_is_decided_in_this_method": true, "net_moment_μB_per_formula_unit": 2.0, "dimensions_of_bonding": 2, "is_polar": true, "nearest_neighbours_Å": {"O–H": 0.97, "Ni–O": 2.11, "Mn–O": 2.14, "Ni–Cl": 2.44, "Mn–Cl": 2.57}, "neighbours": {"Ni": "3 O at 2.11 Å and 3 Cl at 2.44 Å [NiO₃Cl₃ octahedron, angles 82 to 106°]", "Mn": "3 O at 2.14 Å and 3 Cl at 2.57 Å [MnO₃Cl₃ octahedron, angles 82 to 104°]", "O1": "1 H at 0.97 Å and 3 Mn at 2.14 Å", "O2": "1 H at 0.97 Å and 3 Ni at 2.11 Å", "H1 and H2": "1 O at 0.97 Å, facing 3 Cl at 2.64 to 2.65 Å (O–H···Cl 132 to 133°)", "Cl1": "3 Mn at 2.57 Å", "Cl2": "3 Ni at 2.44 Å"}, "shortest_distances_of_other_pairs_Å": {"Ni–Ni": 3.37, "Mn–Mn": 3.37}, "lowest_mixture_of_other_formulas": [{"formula": "Mn(OH)Cl", "space_group": "P2_1/c", "share_of_atoms": 0.5, "formation_energy_eV_per_atom": -1.583, "structure_is_by_analogy": true}, {"formula": "Ni(OH)Cl", "space_group": "P2_1/c", "share_of_atoms": 0.5, "formation_energy_eV_per_atom": -1.156, "structure_is_by_analogy": true}], "energy_above_that_mixture_meV_per_atom": 37}, "notes_on_the_results": {"notes": ["Through its 3 O and 3 Cl, Ni shares edges with 6 Ni. Through its 3 O and 3 Cl, Mn shares edges with 6 Mn.", "The strongest bonds, judged by their lengths, form layers, and the shortest contact between those is H–Cl at 2.64 Å. Between atoms other than H it is O–Cl at 3.37 Å.", "The formation energy is relative to Ni's fitted energy, Mn's fitted energy, O₂'s fitted energy, H₂ molecules and Cl₂'s fitted energy.", "In its magnetic order, a distortion shifts atoms by up to 0.02 Å, which is averaged out in the structure that is given.", "Occupations of the d shells' natural orbitals, out of 1 for each spin, with U = 1.7 eV on Mn and 2.4 eV on Ni: Ni, majority 1.00 × 5 and minority 1.00 × 3, 0.14 × 2; Mn, majority 1.00 × 3, 0.99 × 2 and minority 0.09 × 2, 0.03 × 2, 0.02.", "Both edges of the gap belong to the minority spin. Its gap is called direct or indirect in the zone of the magnetic cell, which is 4 times as large as the crystal's primitive cell and folds its bands."]}, "run_times": {"relaxation_and_ground_state": ["The learned potential PET-OMat, first guess at the structure, which DFT may not use (8 atoms): 9 s on 4 vCPUs (Intel Xeon).", "r²SCAN+U+rVV10 single point, 7 runs (spin-polarised): from 8 s (8 atoms, 144 k-points, light settings) to 13 s (16 atoms, 98 k-points, light settings) on 4 vCPUs (Intel Xeon), summing to 72 s.", "r²SCAN+U+rVV10 single point, 6 runs (spin-polarised, light settings): from 7 s to 25 s (both of those: 16 atoms, 72 k-points) on 16 vCPUs (Intel Xeon), summing to 83 s.", "r²SCAN+U+rVV10 relaxation, 7 runs (spin-polarised): from 8 s (8 atoms, 144 k-points, 7 steps) to 2.2 min (32 atoms, 144 k-points, 5 steps) on 16 vCPUs, summing to 4.5 min.", "r²SCAN+U+rVV10 single point with band energies, 2 runs (32 atoms, 144 k-points, spin-polarised): 1.8 min (bands at 39 k-points) and 3.8 min (bands at 81 k-points) on 16 vCPUs (Intel Xeon).", "Together these used 3.2 vCPU-hours."]}}